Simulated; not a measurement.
{"formula": "NaLiCeBr6", "space_group": "P-31c", "property": "band gap", "method": {"name": "HSE06, without phonons or spin–orbit coupling, but for the values that name the coupling", "program": "dft", "known_error": "In our three tests on gaps that end in an empty f level, HSE06 without spin–orbit coupling lay 0 to 1.1 eV above the measured optical gap."}, "notes": ["The change that spin–orbit coupling makes to the gap is from HSE06 made self-consistent with it.", "The remaining notes are on the crystal's structure and ground state.", "r²SCAN leaves the 4f electron of trivalent Ce at the Fermi level, which can make an insulator a metal. A partly filled 4f shell has several states in r²SCAN, and a calculation can end in one that is up to 0.1 eV per atom above the lowest."], "caution": "The crystal's structure or ground state is in some doubt; see the notes after the results.", "structure": {"cell": {"a": 6.956, "c": 12.896}, "sites": [["Na", "2b", 0, 0, 0], ["Li", "2c", "1/3", "2/3", 0.25], ["Ce", "2d", "2/3", "1/3", 0.25], ["Br", "12i", 0.0062, 0.3531, 0.1279]], "relaxed_in": "r²SCAN+rVV10", "starting_structure": "a calculated one from the Alexandria database"}, "values": {"band_gap_eV": 2.55, "gap_type": "indirect, but nearly direct", "valence_top_at": "M", "conduction_bottom_at": "Γ", "least_direct_gap_eV": 2.58, "least_direct_gap_at": "Γ", "band_gap_with_spin_orbit_eV": 2.35, "gap_type_with_spin_orbit": "direct", "valence_top_with_spin_orbit_at": "Γ", "least_direct_gap_with_spin_orbit_eV": 2.35}, "ground_state": {"method": "r²SCAN+rVV10", "program": "dft", "energy_above_hull_meV_per_atom": 4, "band_gap_eV": 1.4, "magnetic_order": "none"}, "notes_on_the_results": {"notes": ["The remaining notes are on the crystal's structure and ground state.", "Its Ce comes out tetravalent, with no moment, which is doubtful in a compound without N, O, F or Cl: in our tests Ce was trivalent in all 30 such compounds that had a gap and a measured structure, though most of their formulas ask for that. So the real crystal, if it exists, may have moments on Ce, and then a narrower gap or none, whatever the method's usual error."]}, "run_times": {"this_property": ["HSE06 single point with band energies (18 atoms, 48 k-points, bands at 4 k-points): 2.5 min on 32 vCPUs (Intel Xeon).", "HSE06 single point with band energies (18 atoms, 12 k-points, bands at 4 k-points): 98 s on 16 vCPUs (Intel Xeon).", "r²SCAN+SOC single point with band energies (18 atoms, 18 k-points, with a search for the band edges over many further k-points): 31 s on 16 vCPUs (Intel Xeon).", "HSE06+SOC single point (18 atoms, 12 k-points): 12 min on 16 vCPUs (Intel Xeon).", "r²SCAN single point, 2 runs (18 atoms): 15 s (32 k-points) and 17 s (75 k-points) on 4 vCPUs (Intel Xeon).", "r²SCAN single point with band energies, 2 runs (18 atoms, 32 k-points): 9 s (bands at 29 k-points) and 15 s (bands at 25 k-points) on 16 vCPUs (Intel Xeon).", "Together these used 5.4 vCPU-hours."]}}